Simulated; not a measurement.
{"formula": "Ni7Pd", "space_group": "P-6m2", "property": "orbital make-up of the electronic states", "method": {"name": "r²SCAN, with Löwdin's projections of the states", "program": "our DFT code", "known_error": "In our tests on 61 crystals, our DFT code and VASP agreed within 0.05 eV on a centre and 1 point on a share nine times in ten, but another choice of orbitals often changes a share by 10 to 60% of itself, and typically moves a centre by 0.1 eV, or by 0.3 for an early metal's d and 0.7 for a metal's p."}, "notes": ["Our DFT code projects the states on free atoms' orbitals, made orthogonal by Löwdin's method, and our own script averages over energy, so counts and shares are approximate.", "A shell's centre is the mean energy of the middle 80% of its filled states, over all its element's atoms, and its marks are the means around their 10% and 90% points. Its count includes its share of the bonds, so a formally empty shell has one too.", "Energies are from the Fermi level, and states are counted down to −12 eV. A shell may have gaps between its marks, so its centre is a mean and needn't be a level. Weight in a distant band can pull a mark far out, and the centre too.", "Densities of states are of both spins, and are converged to about 5%, except beside narrow peaks and in dips. Those at the Fermi level are averaged over about 0.1 eV, so beside a steep edge they take in its tail.", "The rest of the states lies in shells that aren't named, such as most elements' outer s, or in no orbital, as between the atoms. Most metals' empty p shells aren't projected on, so their neighbours' counts and shares take in part of that weight.", "The remaining notes are on the crystal's structure and ground state.", "r²SCAN can give a metal moments that are too large, or that the real one lacks, and can choose the wrong order."], "caution": "The crystal's structure or ground state is in some doubt; see the notes after the results.", "structure": {"cell": {"a": 4.989, "c": 4.154}, "sites": [["Ni", "1a", 0, 0, 0], ["Ni", "3j", 0.5042, 0.4958, 0], ["Ni", "3k", 0.833, 0.167, 0.5], ["Pd", "1d", "1/3", "2/3", 0.5]], "relaxed_in": "r²SCAN", "starting_structure": "a calculated one from the Alexandria database"}, "values": {"filled_shells": {"Ni 3d": {"electrons_per_atom": 8.8, "centre_eV": -2.22, "lower_mark_eV": -4.2, "upper_mark_eV": -0.6}, "Pd 4d": {"electrons_per_atom": 9.3, "centre_eV": -3.93, "lower_mark_eV": -5.6, "upper_mark_eV": -1.1}}, "states_at_the_fermi_level_per_eV_per_atom": 1.37, "mean_states_per_eV_per_atom_in_ranges_from_the_fermi_level": {"−1.5 to 0 eV": 1.86, "−0.3 to 0 eV": 1.57, "0 to 0.3 eV": 1.25, "0 to 1.5 eV": 0.68}, "shares_at_the_fermi_level_percent": {"Ni 3d": 87, "Pd 4d": 6, "the rest": 7}, "states_at_the_fermi_level_per_eV_per_atom_of_its_element": {"Ni 3d": 1.36, "Pd 4d": 0.69}}, "ground_state": {"method": "r²SCAN", "program": "our DFT code", "energy_above_hull_meV_per_atom": 84, "magnetic_order": "ferromagnetic"}, "notes_on_the_results": {"notes": ["Within 1.5 eV of the Fermi level the density of states, per eV and atom and averaged over about 0.1 eV, is highest (3.14) at −1.15 eV. Within 1.5 eV of the Fermi level it is lowest (0.30) at the upper end of that range.", "The remaining notes are on the crystal's structure and ground state.", "Another structure of this formula, one from Alexandria in space group Fm-3m, lies 43 meV per atom below the crystal."]}, "run_times": {"this_property": ["Our DFT code, r²SCAN single point with density of states (8 atoms, 576 k-points, 3,600-point k-mesh for the density of states, spin-polarised): 60 s on 16 vCPUs (AMD EPYC)."]}}